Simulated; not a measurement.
{"formula": "LiCeBiS4", "space_group": "Imma", "property": "orbital make-up of the electronic states", "method": {"name": "r²SCAN+rVV10, with Löwdin's projections of the states", "program": "our DFT code", "known_error": "In our tests on 61 crystals, our DFT code and VASP agreed within 0.05 eV on a centre and 1 point on a share nine times in ten, but another choice of orbitals often changes a share by 10 to 60% of itself, and typically moves a centre by 0.1 eV, or by 0.3 for an early metal's d and 0.7 for a metal's p."}, "notes": ["Our DFT code projects the states on free atoms' orbitals, made orthogonal by Löwdin's method, and our own script averages over energy, so counts and shares are approximate.", "A shell's centre is the mean energy of the middle 80% of its filled states, over all its element's atoms, and its marks are the means around their 10% and 90% points. Its count includes its share of the bonds, so a formally empty shell has one too.", "Energies are from the valence-band top, and states are counted down to −12 eV, or −17 for Ce 5d, Bi 6s, Bi 6p and S 3p. A shell may have gaps between its marks, so its centre is a mean and needn't be a level. Weight in a distant band can pull a mark far out, and the centre too.", "The shares of the highest filled and the lowest empty state are means over any states that are degenerate with them. Those within 0.3 eV can differ, since a flatter band nearby can outweigh that state.", "The rest of the states lies in shells that aren't named, such as most elements' outer s, or in no orbital, as between the atoms. Most metals' empty p shells aren't projected on, so their neighbours' counts and shares take in part of that weight.", "The d shell of Ce is wide enough to take in part of the neighbours' states, so its weight in the filled states can be too high.", "These states are calculated without spin–orbit coupling, which would split Bi 6p and Ce 4f.", "The remaining notes are on the crystal's structure and ground state.", "r²SCAN leaves the 4f electron of trivalent Ce at the Fermi level, which can make an insulator a metal. A partly filled 4f shell has several states in r²SCAN, and a calculation can end in one that is up to 0.1 eV per atom above the lowest.", "With spin–orbit coupling a gap in r²SCAN+rVV10 is usually too narrow, so it needn't be nearer the real one than the gap without."], "caution": "The crystal's structure or ground state is in some doubt; see the notes after the results.", "structure": {"cell": {"a": 7.891, "b": 8.119, "c": 11.293}, "sites": [["Li", "4e", 0, 0.25, 0.6276], ["Ce", "4a", 0, 0, 0], ["Bi", "4c", 0.25, 0.25, 0.25], ["S", "8h", 0, 0.0047, 0.2394], ["S", "8i", 0.2339, 0.25, 0.002]], "relaxed_in": "r²SCAN+rVV10", "starting_structure": "a calculated one from the Alexandria database"}, "values": {"filled_shells": {"Ce 5d": {"electrons_per_atom": 2.1, "centre_eV": null, "lower_mark_eV": null, "upper_mark_eV": -1.1}, "Ce 4f": {"electrons_per_atom": 1.0, "centre_eV": -1.06, "lower_mark_eV": -2.1, "upper_mark_eV": -0.3}, "Bi 6s": {"electrons_per_atom": 2.0, "centre_eV": -9.48, "lower_mark_eV": -13.0, "upper_mark_eV": -1.7}, "Bi 6p": {"electrons_per_atom": 2.1, "centre_eV": null, "lower_mark_eV": null, "upper_mark_eV": -2.2}, "S 3p": {"electrons_per_atom": 4.6, "centre_eV": -1.84, "lower_mark_eV": -3.4, "upper_mark_eV": -0.8}}, "shares_within_0.3_eV_of_the_valence_band_top_percent": {"S 3p": 68, "Bi 6s": 13, "Ce 4f": 11, "Ce 5d": 5, "Bi 6p": 1, "the rest": 1}, "shares_within_0.3_eV_of_the_conduction_band_bottom_percent": {"Ce 4f": 97, "S 3p": 2, "Ce 5d": 1}, "shares_of_the_highest_filled_state_percent": {"S 3p": 67, "Ce 4f": 20, "Bi 6s": 12, "the rest": 1}, "shares_of_the_lowest_empty_state_percent": {"Ce 4f": 99}}, "ground_state": {"method": "r²SCAN+rVV10", "program": "our DFT code", "energy_above_hull_meV_per_atom": 59, "magnetic_order": "none"}, "notes_on_the_results": {"notes": ["Part of Ce 5d lies far down, among the s bands, which pull its lower mark down to −11.8 eV, and can pull its centre too, which comes out at −3.63 eV, so neither is given as a value.", "Part of Bi 6p lies far down, among the s bands, which pull its lower mark down to −11.6 eV, and can pull its centre too, which comes out at −4.10 eV, so neither is given as a value.", "The remaining notes are on the crystal's structure and ground state.", "Spin–orbit coupling narrows the gap in r²SCAN+rVV10 little, if at all. In our tests on such compounds of Pb, Bi or Po, that gap was typically 20 to 30% narrower than HSE06's, which may itself be too wide.", "Its Ce comes out tetravalent, with no moment, which is doubtful in a compound without N, O, F or Cl: in our tests Ce was trivalent in all 30 such compounds that had a gap and a measured structure, though most of their formulas ask for that. So the real crystal, if it exists, may have moments on Ce, and then a narrower gap or none, whatever the method's usual error."]}, "run_times": {"this_property": ["Our DFT code, r²SCAN+rVV10 single point with density of states (14 atoms, 5×5×5 k-mesh, 9×9×9 k-mesh for the density of states): 51 s on 16 vCPUs (Intel Xeon)."]}}